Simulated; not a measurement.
{"formula": "Mg4PtAg", "space_group": "C2/m", "property": "relaxed structure and formation energy", "method": {"name": "r²SCAN", "program": "our DFT code", "known_error": "On alloys and other crystals with few anions or none in our tests, it missed measured formation enthalpies by 0.05 eV per atom and volumes by 1.5% on average. Its competing phases and elements may have used any of our builds. Put on one zero, their energies agreed within 0.13 meV per atom in nine of ten, but about one magnetic run in fifty ended in another state."}, "notes": ["A learned potential took the relaxation's first steps, and DFT finished it. No distortion of lower symmetry was looked for, except any that an order of spins or orbitals brings, so the crystal may be unstable against one.", "The values with spin–orbit coupling rest on a further run, with no atom moved. All the others leave it out. In our tests on six compounds, our DFT code and VASP differed by 0.01 eV per atom on average in the coupling's effect on the formation energy.", "The hull is built from a list of measured and predicted phases of these elements, in the same method. Most of those were relaxed by a learned potential and then loosely by DFT, which in a few left the potential's cell as it was.", "In our tests the cohesive energies of 22 transition metals missed by 0.4 eV per atom on average, and a compound carries its elements' errors in proportion.", "The states at the Fermi level are averaged over about 0.1 eV.", "A label such as Mg1 counts that element's sites, in the structure's order.", "The formation energy is relative to hcp Mg, fcc Pt and fcc Ag.", "Our list of phases has no other structure of this formula, so none was compared."], "structure": {"cell": {"a": 10.295, "b": 3.342, "c": 6.747, "beta": 109.2}, "sites": [["Mg", "4i", 0.3469, 0, 0.6876], ["Mg", "4i", 0.352, 0, 0.1621], ["Pt", "2a", 0, 0, 0], ["Ag", "2c", 0, 0, 0.5]], "relaxed_in": "r²SCAN", "before_relaxation": {"source": "a calculated one from the Alexandria database", "space_group": "C2/m", "cell": {"a": 10.313, "b": 3.395, "c": 6.759, "beta": 109.13}, "sites": [["Mg", "4i", 0.3468, 0, 0.6862], ["Mg", "4i", 0.3511, 0, 0.1623], ["Pt", "2a", 0, 0, 0], ["Ag", "2c", 0, 0, 0.5]]}}, "values": {"formation_energy_eV_per_atom": -0.411, "energy_above_hull_meV_per_atom": 72, "cohesive_energy_eV_per_atom": 2.98, "band_gap_eV": 0.0, "states_at_fermi_level_per_eV_per_atom": 0.28, "unenhanced_sommerfeld_coefficient_mJ_per_K2_per_mol_of_atoms": 0.67, "density_g_per_cm3": 6.06, "volume_Å3_per_atom": 18.27, "magnetic_order": "none", "formation_energy_with_spin_orbit_eV_per_atom": -0.397, "band_gap_with_spin_orbit_eV": 0.0, "states_at_fermi_level_with_spin_orbit_per_eV_per_atom": 0.28, "dimensions_of_bonding": 3, "is_polar": false, "nearest_neighbours_Å": {"Mg–Pt": 2.72, "Mg–Ag": 2.83}, "neighbours": {"Mg1": "2 Pt at 2.74 Å, 3 Ag (2 at 2.86 and 1 at 3.37 Å) and 8 Mg at 2.93 to 3.34 Å", "Mg2": "2 Pt at 2.72 Å, 2 Ag at 2.83 Å and 8 Mg at 2.93 to 3.34 Å", "Pt": "8 Mg (4 at 2.72 and 4 at 2.74 Å) [cube]", "Ag": "10 Mg (4 at 2.83, 4 at 2.86 and 2 at 3.37 Å), 2 Ag at 3.34 Å and 2 Pt at 3.37 Å"}, "shortest_distances_of_other_pairs_Å": {"Pt–Pt": 3.34}, "lowest_mixture_of_other_formulas": [{"formula": "Mg3Pt", "space_group": "P6_3cm", "share_of_atoms": 0.667, "formation_energy_eV_per_atom": -0.62, "structure_is_from": "the Materials Project"}, {"formula": "MgAg", "space_group": "Pm-3m", "share_of_atoms": 0.333, "formation_energy_eV_per_atom": -0.211, "structure_is_from": "the Materials Project"}], "energy_above_that_mixture_meV_per_atom": 72}, "notes_on_the_results": {"notes": ["No lower state came from starting with parallel or opposed spins."]}, "run_times": {"relaxation_and_ground_state": ["The learned potential PET-MAD, first guess at the structure, which DFT may not use (6 atoms): 11 s on 4 vCPUs (AMD EPYC).", "Our DFT code, r²SCAN single point, 5 runs (6 atoms): from 6 s (288 k-points, light settings) to 14 s (288 k-points, spin-polarised, light settings) on 4 vCPUs (AMD EPYC), summing to 55 s.", "Our DFT code, r²SCAN single point, 5 runs: from 8 s (6 atoms, 972 k-points) to 13 s (12 atoms, 144 k-points, spin-polarised, light settings) on 16 vCPUs (AMD EPYC), summing to 47 s.", "Our DFT code, r²SCAN relaxation, 2 runs (6 atoms): 10 s (400 k-points, 6 steps) and 15 s (972 k-points, 5 steps) on 16 vCPUs (AMD EPYC).", "Our DFT code, r²SCAN single point with band energies (6 atoms, 441 k-points, bands at 516 k-points): 9 s on 16 vCPUs (AMD EPYC).", "Our DFT code, r²SCAN single point with density of states (6 atoms, 225 k-points, 1,800-point k-mesh for the density of states): 6 s on 16 vCPUs (AMD EPYC).", "Our DFT code, r²SCAN+SOC single point with density of states (6 atoms, 225 k-points, 1,800-point k-mesh for the density of states): 19 s on 16 vCPUs (AMD EPYC).", "Together these used 33 vCPU-minutes."]}}